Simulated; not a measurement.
{"formula": "C7H7MgNO6", "space_group": "C2/c", "property": "orbital make-up of the electronic states", "method": {"name": "r²SCAN+rVV10, with Löwdin's projections of the states", "program": "our DFT code", "known_error": "In our tests on 61 crystals, our DFT code and VASP agreed within 0.05 eV on a centre and 1 point on a share nine times in ten, but another choice of orbitals often changes a share by 10 to 60% of itself, and typically moves a centre by 0.1 eV, or by 0.3 for an early metal's d and 0.7 for a metal's p."}, "notes": ["Our DFT code projects the states on free atoms' orbitals, made orthogonal by Löwdin's method, and our own script averages over energy, so counts and shares are approximate.", "A shell's centre is the mean energy of the middle 80% of its filled states, over all its element's atoms, and its marks are the means around their 10% and 90% points. Its count includes its share of the bonds, so a formally empty shell has one too.", "What a shell has below the lowest energy that is counted, as in the 2s bands of N, O and F, is left out, so its count can be short.", "Energies are from the valence-band top, and states are counted down to −12 eV. A shell may have gaps between its marks, so its centre is a mean and needn't be a level. Weight in a distant band can pull a mark far out, and the centre too.", "The shares of the highest filled and the lowest empty state are means over any states that are degenerate with them. Those within 0.3 eV can differ, since a flatter band nearby can outweigh that state.", "The rest of the states lies in shells that aren't named, such as most elements' outer s, or in no orbital, as between the atoms. Most metals' empty p shells aren't projected on, so their neighbours' counts and shares take in part of that weight.", "The remaining notes are on the crystal's structure and ground state.", "The gap in r²SCAN+rVV10 is typically 20 to 30% too narrow, by our tests."], "structure": {"cell": {"a": 9.878, "b": 12.023, "c": 7.066, "beta": 107.09}, "sites": [["N", "4e", 0, 0.1515, 0.25], ["H", "4e", 0, 0.8289, 0.25], ["H", "8f", 0.0757, 0.3992, 0.6255], ["H", "8f", 0.1184, 0.2743, 0.61], ["H", "8f", 0.1974, 0.1419, 0.2089], ["Mg", "4e", 0, 0.3415, 0.25], ["C", "4e", 0, 0.9191, 0.25], ["C", "8f", 0.1111, 0.0937, 0.2314], ["C", "8f", 0.1183, 0.0219, 0.7381], ["C", "8f", 0.2487, 0.4211, 0.2673], ["O", "8f", 0.047, 0.3308, 0.5479], ["O", "8f", 0.139, 0.4788, 0.2522], ["O", "8f", 0.2459, 0.317, 0.2851]], "relaxed_in": "r²SCAN+rVV10", "starting_structure": "a measured one from the Crystallography Open Database"}, "values": {"filled_shells": {"N 2p": {"electrons_per_atom": 3.7, "centre_eV": -3.55, "lower_mark_eV": -9.5, "upper_mark_eV": -0.6}, "H 1s": {"electrons_per_atom": 0.5, "centre_eV": -5.86, "lower_mark_eV": -8.9, "upper_mark_eV": -2.7}, "C 2p": {"electrons_per_atom": 2.5, "centre_eV": -4.69, "lower_mark_eV": -9.5, "upper_mark_eV": -0.7}, "O 2p": {"electrons_per_atom": 4.9, "centre_eV": -2.66, "lower_mark_eV": -6.7, "upper_mark_eV": -0.3}}, "shares_within_0.3_eV_of_the_valence_band_top_percent": {"O 2p": 86, "C 2p": 7, "N 2p": 4, "H 1s": 1, "the rest": 2}, "shares_within_0.3_eV_of_the_conduction_band_bottom_percent": {"C 2p": 74, "O 2p": 13, "N 2p": 8, "the rest": 4}, "shares_of_the_highest_filled_state_percent": {"O 2p": 71, "N 2p": 13, "C 2p": 11, "H 1s": 1, "the rest": 3}, "shares_of_the_lowest_empty_state_percent": {"C 2p": 74, "O 2p": 14, "N 2p": 6, "H 1s": 1, "the rest": 5}}, "ground_state": {"method": "r²SCAN+rVV10", "program": "our DFT code", "energy_above_hull_meV_per_atom": 145, "magnetic_order": "none"}, "run_times": {"this_property": ["Our DFT code, r²SCAN+rVV10 single point with density of states (44 atoms, 4×4×4 k-mesh, 8×8×8 k-mesh for the density of states): 60 s on 16 vCPUs (AMD EPYC)."]}}